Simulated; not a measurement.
{"formula": "SrBi2Ta2O9", "space_group": "Aea2", "property": "Bader charges", "method": {"name": "r²SCAN, with Bader's analysis of the density", "program": "our DFT code", "known_error": "In our tests on over 100 crystals, our DFT code's and VASP's mean charges of an element differed by 0.01 e in the median, and by about 0.3 e at most, in perchlorates, where our DFT code's match a calculation with all the electrons."}, "notes": ["Sites are numbered by element in the order of the structure's list, and are given only where an element's atoms differ by 0.05 e or more.", "A Bader charge is not an oxidation state: in a salt it's usually smaller, and in an alloy it also counts how the atoms share the space.", "Our own script averages the atoms' charges, and gives any maximum of the density on a bond between two like atoms of a non-metal or metalloid to those atoms.", "The values leave out spin–orbit coupling."], "values": {"mean_charges_e": {"Sr": 1.64, "Bi": 1.97, "Ta": 3.03, "O": -1.29}, "charges_of_unlike_sites_e": {"O1": -1.39, "O2": -1.25, "O3": -1.32, "O4": -1.32, "O5": -1.23}, "mean_basin_volumes_Å3": {"Sr": 15.3, "Bi": 19.9, "Ta": 9.0, "O": 13.6}}, "structure": {"cell": {"a": 5.554, "b": 25.159, "c": 5.585}, "sites": [["Sr", "4a", 0, 0, 0], ["Bi", "8b", 0.0064, 0.2003, 0.1081], ["Ta", "8b", 0.0004, 0.0833, 0.5016], ["O", "4a", 0, 0, 0.4866], ["O", "8b", 0.0113, 0.158, 0.477], ["O", "8b", 0.2385, 0.424, 0.7305], ["O", "8b", 0.2406, 0.0744, 0.7507], ["O", "8b", 0.2455, 0.2501, 0.8035]], "relaxed_in": "r²SCAN", "starting_structure": "a calculated one from the Alexandria database"}, "ground_state": {"method": "r²SCAN", "program": "our DFT code", "energy_above_hull_meV_per_atom": 5, "magnetic_order": "none"}, "notes_on_the_results": {"notes": ["The remaining notes are on the crystal's structure and ground state.", "The crystal lies 5 meV per atom above another structure of this formula, a measured one (COD 1525918) in space group Cmc2_1.", "Without spin–orbit coupling, a wide gap in r²SCAN of an oxide of Bi is typically within about 10% of the measured edge of absorption."]}, "run_times": {"this_property": ["Our DFT code, r²SCAN single point with Bader charges (28 atoms, 100 k-points): 20 s on 16 vCPUs (AMD EPYC)."]}}